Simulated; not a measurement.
{"formula": "RbZnSbBr6", "space_group": "P312", "property": "refractive index and optical absorption", "method": {"name": "r²SCAN+rVV10 by independent particles, moved to HSE06's gap, without excitons, local fields, phonons or spin–orbit coupling", "program": "dft", "known_error": "In our tests on 54 crystals with direct gaps over 1.2 eV, it missed the refractive index measured below the gap by 3% on average, while Abbe numbers were about a quarter too high, and absorption near the edge was often only half the measured."}, "notes": ["The onsets share the error of HSE06's gap. In our tests on 31 oxides and halides of Zn, Cd, Ga, In, Ge, Sn or Sb, HSE06's gap was nearly always narrower than the measured one, by 0.55 eV on average.", "Coordinates of k are in the reciprocal axes of the conventional cell.", "The remaining notes are on the crystal's structure and ground state.", "The gap of a halide in r²SCAN+rVV10 is typically 25 to 35% too narrow, by our tests.", "With spin–orbit coupling a gap in r²SCAN+rVV10 is usually too narrow, so it needn't be nearer the real one than the gap without."], "caution": "Some of these results are doubtful; see the notes after them.", "structure": {"cell": {"a": 7.013, "c": 7.409}, "sites": [["Rb", "1a", 0, 0, 0], ["Zn", "1d", "1/3", "2/3", 0.5], ["Sb", "1f", "2/3", "1/3", 0.5], ["Br", "6l", 0.0209, 0.3794, 0.2898]], "relaxed_in": "r²SCAN+rVV10", "starting_structure": "a calculated one from the Alexandria database"}, "values": {"refractive_index_at_long_wavelengths": 2.03, "electronic_permittivity": 4.1, "refractive_index_at_589_nm": 2.13, "refractive_index_at_589_nm_by_polarisation": {"across c": 2.16, "along c": 2.08}, "birefringence_at_long_wavelengths": 0.066, "birefringence_at_589_nm": 0.082, "abbe_number": 13, "onset_of_direct_absorption_at_1_per_μm_eV": 3.72, "onset_above_band_gap_eV": 0.0, "onset_of_direct_absorption_at_10_per_μm_eV": 3.83, "direct_absorption_at_589_nm_per_μm": 0, "efficiency_of_an_ideal_solar_cell_0.5_μm_thick_by_direct_absorption_percent": 0.5}, "ground_state": {"method": "r²SCAN+rVV10", "program": "dft", "energy_above_hull_meV_per_atom": 65, "magnetic_order": "none"}, "notes_on_the_results": {"notes": ["Every transition is moved up by 0.51 eV, which makes the least direct gap 3.72 eV, as in HSE06. That is also its band gap.", "The transition across r²SCAN+rVV10's least direct gap, at a point near k = (0.67, −0.33, 0.22), is allowed: its Kane energy 2|p|²/m is 1.14 eV, as a mean over polarisations (1.7 across c and 0.00 along c).", "The polarisations' onsets lie close together: their spread, from where one reaches 1 per μm to where all do, is 0.06 eV.", "Up to 11 eV, the mean ε₂, smoothed by 0.1 eV, has peaks of 6.9 at 4.2 eV, 6.1 at 5.9 eV, 2.3 at 6.9 eV and 3.7 at 9.1 eV.", "Spin–orbit coupling, which is left out, narrows the least direct gap by 0.33 eV, and may move the onsets by as much."]}, "run_times": {"this_property": ["HSE06 single point with band energies (9 atoms, 3×3×3 k-mesh, bands at 6 k-points): 13 s on 16 vCPUs (AMD EPYC).", "r²SCAN+rVV10 single point with independent-particle optics (9 atoms, 4×4×4 k-mesh, 94 bands, k·p interpolation between the k-points): 53 s on 4 vCPUs (Intel Xeon).", "r²SCAN+rVV10 single point with independent-particle optics (9 atoms, 4×4×4 k-mesh, 1 k-point for the optics, 23 empty bands): 38 s on 4 vCPUs (Intel Xeon).", "Together these used 9.5 vCPU-minutes."]}}